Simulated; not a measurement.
{"formula": "C15H9F3O2", "space_group": "P2_1", "property": "refractive index and optical absorption", "method": {"name": "r²SCAN+rVV10 by independent particles, moved to HSE06's gap, without excitons, local fields, phonons or spin–orbit coupling", "program": "dft", "known_error": "In our tests on three crystals of molecules or rare-gas atoms the refractive index was 6 to 9% too high, partly because their relaxed cells are denser than the measured ones."}, "notes": ["Local fields, which are strong in a molecule or a molecular ion, would lower the index most along its bonds, and can halve the birefringence, though they hardly changed a carbonate's.", "The onsets rest on HSE06's gap, which is too narrow in such crystals, and leave out excitons, which lower a real edge and so take back much of that error, or reverse it. In our two tests, that gap lay 0.3 and 0.4 eV above the measured edge of absorption.", "Coordinates of k are in the reciprocal axes of the conventional cell.", "The remaining notes are on the crystal's structure and ground state.", "In a crystal of molecules, the gap in r²SCAN+rVV10 was typically 35 to 45% narrower than by G₀W₀ in our tests."], "structure": {"cell": {"a": 4.192, "b": 11.38, "c": 12.342, "beta": 93.86}, "sites": [["C", "2a", 0.0229, 0, 0.3449], ["C", "2a", 0.0172, 0.2385, 0.3993], ["C", "2a", 0.1607, 0.5809, 0.715], ["C", "2a", 0.1691, 0.6996, 0.6901], ["C", "2a", 0.1912, 0.104, 0.9997], ["C", "2a", 0.2075, 0.0402, 0.4348], ["C", "2a", 0.2068, 0.1594, 0.4626], ["C", "2a", 0.2548, 0.0546, 0.9011], ["C", "2a", 0.2563, 0.2226, 0.0152], ["C", "2a", 0.3853, 0.1222, 0.8201], ["C", "2a", 0.3806, 0.2927, 0.9366], ["C", "2a", 0.3874, 0.6237, 0.3716], ["C", "2a", 0.4085, 0.2073, 0.5537], ["C", "2a", 0.4189, 0.065, 0.7142], ["C", "2a", 0.4474, 0.2417, 0.8386], ["H", "2a", -0.0208, 0.408, 0.6773], ["H", "2a", 0.0174, 0.3306, 0.421], ["H", "2a", 0.0909, 0.0536, 0.0636], ["H", "2a", 0.2001, 0.963, 0.8843], ["H", "2a", 0.2821, 0.5536, 0.418], ["H", "2a", 0.3181, 0.7594, 0.7393], ["H", "2a", 0.3526, 0.9773, 0.4816], ["H", "2a", 0.4206, 0.3854, 0.9521], ["H", "2a", 0.4618, 0.7962, 0.2242], ["O", "2a", 0.2896, 0.9718, 0.6899], ["O", "2a", 0.4288, 0.3119, 0.5733], ["F", "2a", 0.1386, 0.6899, 0.3239], ["F", "2a", 0.1925, 0.2722, 0.1102], ["F", "2a", 0.3409, 0.5426, 0.8027]], "relaxed_in": "r²SCAN+rVV10", "starting_structure": "a measured one from the Crystallography Open Database"}, "values": {"refractive_index_at_long_wavelengths": 1.77, "electronic_permittivity": 3.12, "refractive_index_at_589_nm": 1.83, "refractive_index_at_589_nm_by_polarisation": {"at 10° from a": 1.62, "along b": 1.92, "at 14° from c": 1.93}, "birefringence_at_long_wavelengths": 0.269, "birefringence_at_589_nm": 0.312, "abbe_number": 17, "onset_of_direct_absorption_at_1_per_μm_eV": 4.07, "onset_above_band_gap_eV": 0.04, "onset_of_direct_absorption_at_10_per_μm_eV": 4.09, "direct_absorption_at_589_nm_per_μm": 0, "efficiency_of_an_ideal_solar_cell_0.5_μm_thick_by_direct_absorption_percent": 0.0}, "ground_state": {"method": "r²SCAN+rVV10", "program": "dft", "energy_above_hull_meV_per_atom": 294, "magnetic_order": "none"}, "notes_on_the_results": {"notes": ["Every transition is moved up by 0.81 eV, which makes the least direct gap 4.07 eV, as in HSE06. The band gap in HSE06 is 4.03 eV, and without phonons nothing is absorbed between the two.", "The transition across r²SCAN+rVV10's least direct gap, at the zone-boundary point k = (0.5, 0, −0.5), is weak: its Kane energy 2|p|²/m is 0.20 eV, as a mean over polarisations. That is summed over the 2 transitions within about 0.03 eV of the lowest. The first transition at that point whose mean Kane energy is 1 eV or more lies 0.48 eV higher. But absorption is strong just above that gap, so the transition across the least direct gap doesn't describe the edge.", "The polarisations' onsets lie close together: their spread, from where one reaches 1 per μm to where all do, is 0.01 eV.", "Up to 11 eV, the mean ε₂, smoothed by 0.1 eV, has peaks of 4.6 at 4.9 eV, 3.7 at 5.9 eV, 4.5 at 6.3 eV and 1.9 at 7.5 eV."]}, "run_times": {"this_property": ["HSE06 single point with band energies (58 atoms, 12 k-points, bands at 8 k-points): 66 s on 16 vCPUs (Intel Xeon).", "r²SCAN+rVV10 single point with independent-particle optics (58 atoms, 45 k-points, 244 bands, k·p interpolation between the k-points): 32 s on 16 vCPUs (AMD EPYC).", "r²SCAN+rVV10 single point with independent-particle optics (58 atoms, 45 k-points, 1 k-point for the optics, 82 empty bands): 49 s on 16 vCPUs (Intel Xeon).", "Together these used 39 vCPU-minutes."]}}